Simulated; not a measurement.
{"formula": "Bi5Nb3O15", "space_group": "Pnc2", "property": "relaxed structure and formation energy", "method": {"name": "r²SCAN+rVV10", "program": "dft", "known_error": "On layered crystals in our tests, it missed measured formation enthalpies by 0.08 eV per atom and volumes by 1.9% on average. Its competing phases and elements may have used any of our builds. Put on one zero, their energies agreed within 0.13 meV per atom in nine of ten, but about one magnetic run in fifty ended in another state."}, "notes": ["The values with spin–orbit coupling rest on a further run, with no atom moved. All the others leave it out. In our tests on four compounds of Pb, formation energies lay 0.12 eV per atom below measured enthalpies on average without the coupling, and 0.03 below with it.", "The hull is built from a list of measured and predicted phases of these elements, in the same method. Most of those were relaxed by a learned potential and then loosely by DFT, which in a few left the potential's cell as it was.", "In our tests the cohesive energies of 22 transition metals missed by 0.4 eV per atom on average, and a compound carries its elements' errors in proportion.", "Without spin–orbit coupling, which lowers free atoms of Tl, Pb, Bi and Po, the cohesive energy is too high.", "A label such as Bi1 counts that element's sites, in the structure's order.", "A crystal with this formula and space group has been made, but this one began from another, predicted structure, and needn't have the same arrangement of atoms.", "The formation energy is relative to rhombohedral Bi, bcc Nb and O₂ molecules.", "Our list of phases has no other structure of this formula, so none was compared.", "The gap in r²SCAN+rVV10 is typically 20 to 30% too narrow, by our tests."], "structure": {"cell": {"a": 21.429, "b": 5.459, "c": 5.53}, "sites": [["Bi", "2a", 0, 0, 0], ["Bi", "4c", 0.257, 0.0097, 0.0581], ["Bi", "4c", 0.3765, 0.5207, 1.0155], ["Nb", "2b", 0.5, 0, 0.0751], ["Nb", "4c", 0.1093, 0.0004, 0.5808], ["O", "2a", 0, 0, 0.6177], ["O", "4c", 0.0885, 0.2447, 0.8528], ["O", "4c", 0.0904, 0.7288, 0.3682], ["O", "4c", 0.1919, 0.0082, 0.5864], ["O", "4c", 0.3063, 0.7495, 0.3251], ["O", "4c", 0.3084, 0.2444, 0.3134], ["O", "4c", 0.4117, 0.5922, 0.6356], ["O", "4c", 0.4804, 0.2459, 0.3635]], "relaxed_in": "r²SCAN+rVV10", "before_relaxation": {"source": "a calculated one from the Alexandria database", "space_group": "Pnc2", "cell": {"a": 22.165, "b": 5.541, "c": 5.655}, "sites": [["Bi", "2a", 0, 0, 0], ["Bi", "4c", 0.2603, 0.012, 0.0074], ["Bi", "4c", 0.3768, 0.5222, 0.9731], ["Nb", "2b", 0.5, 0, 0.0409], ["Nb", "4c", 0.1066, 0.0009, 0.5844], ["O", "2a", 0, 0, 0.6216], ["O", "4c", 0.0863, 0.2414, 0.8617], ["O", "4c", 0.0888, 0.7305, 0.3722], ["O", "4c", 0.1879, 0.0131, 0.5924], ["O", "4c", 0.3082, 0.7491, 0.2797], ["O", "4c", 0.3106, 0.2444, 0.2675], ["O", "4c", 0.4152, 0.6074, 0.6087], ["O", "4c", 0.4773, 0.2488, 0.3334]]}}, "values": {"formation_energy_eV_per_atom": -2.127, "energy_above_hull_meV_per_atom": 14, "cohesive_energy_eV_per_atom": 5.42, "band_gap_eV": 1.72, "gap_is_direct": true, "least_direct_gap_eV": 1.72, "density_g_per_cm3": 8.03, "volume_Å3_per_atom": 14.06, "magnetic_order": "none", "formation_energy_with_spin_orbit_eV_per_atom": -2.029, "band_gap_with_spin_orbit_eV": 1.81, "least_direct_gap_with_spin_orbit_eV": 1.81, "dimensions_of_bonding": 2, "is_polar": true, "nearest_neighbours_Å": {"Nb–O": 1.77, "Bi–O": 2.11}, "neighbours": {"Bi1": "7 O (1 at 2.11, 4 at 2.42 to 2.46 and 2 at 2.81 Å) [2 more O at 3.06 Å]", "Bi2": "6 O (4 at 2.19 to 2.31 and 2 at 2.96 to 2.98 Å) [2 more O at 3.16 to 3.24 Å]", "Bi3": "7 O at 2.22 to 2.79 Å [1 more O at 3.30 Å]", "Nb1": "6 O (2 at 1.86, 2 at 1.99 and 2 at 2.13 Å) [NbO₆ octahedron, uneven bonds, angles 81 to 102°]", "Nb2": "6 O (5 at 1.77 to 2.06 and 1 at 2.35 Å) [NbO₆ octahedron, uneven bonds, angles 74 to 104°]", "O1": "3 Bi (1 at 2.11 and 2 at 2.81 Å) and 2 Nb at 2.35 Å", "O2 and O3": "2 Nb at 1.93 to 2.06 Å (153° apart) and 1 Bi at 2.42 to 2.46 Å", "O4": "1 Nb at 1.77 Å and 2 Bi at 2.96 and 2.98 Å", "O5 and O6": "4 Bi (3 at 2.19 to 2.34 and 1 at 2.60 to 2.67 Å)", "O7": "1 Nb at 1.99 Å and 2 Bi at 2.27 and 2.34 Å", "O8": "2 Nb at 1.86 and 2.13 Å (154° apart) and 1 Bi at 2.79 Å"}, "shortest_distances_of_other_pairs_Å": {"Bi–Nb": 3.3, "Bi–Bi": 3.6, "Nb–Nb": 3.88}, "lowest_mixture_of_other_formulas": [{"formula": "Bi4Nb2O11", "space_group": "P-1", "share_of_atoms": 0.739, "formation_energy_eV_per_atom": -2.066, "structure_is_by_analogy": true}, {"formula": "BiNbO4", "space_group": "Pnna", "share_of_atoms": 0.261, "formation_energy_eV_per_atom": -2.354, "structure_is_from": "the Materials Project"}], "energy_above_that_mixture_meV_per_atom": 14}, "notes_on_the_results": {"notes": ["DFT reaches this structure both by itself and after a learned potential has taken the relaxation's first steps. No distortion of lower symmetry was looked for, except any that an order of spins or orbitals brings, so the crystal may be unstable against one.", "Through its 7 O, Bi1 shares faces with 2 Nb, edges with 4 Nb, and corners with 6 Bi. Through its 6 O, Bi2 shares edges with 6 Bi, and corners with 2 Bi (Bi–O–Bi 124°) and 2 Nb. Through its 7 O, Bi3 shares edges with 6 Bi and 1 Nb, and corners with 2 Bi and 2 Nb. Through its 6 O, Nb1 shares edges with 2 Bi, and corners with 4 Bi and 4 Nb (Nb–O–Nb 154°). Through its 6 O, Nb2 shares a face with 1 Bi, edges with 2 Bi, and corners with 2 Bi and 5 Nb (Nb–O–Nb 153 to 170°).", "The strongest bonds, judged by their lengths, form layers, and the shortest contact between those is Bi–O at 2.96 Å.", "The relaxed crystal is itself among the listed phases, one from the Materials Project, and the Materials Project or the COD lists a sample in its space group.", "No moments survive from a start with parallel spins.", "The band gap is direct, at Γ. The conduction bands are as low at the zone-boundary point k = (0.5, 0, 0), to within 0.01 eV. Here k is in the reciprocal axes of the conventional cell."]}, "run_times": {"relaxation_and_ground_state": ["The learned potential PET-MAD, first guess at the structure, which DFT may not use (46 atoms): 19 s on 4 vCPUs (AMD EPYC).", "r²SCAN+rVV10 single point, 2 runs (46 atoms, spin-polarised): 18 s (16 k-points) and 32 s (18 k-points) on 16 vCPUs (AMD EPYC).", "r²SCAN+rVV10 single point (46 atoms, 12 k-points): 27 s on 4 vCPUs (AMD EPYC).", "r²SCAN+rVV10 relaxation, 4 runs (46 atoms): from 18 s (12 k-points, 8 steps) to 46 s (16 k-points, 13 steps) on 16 vCPUs (AMD EPYC), summing to 2.0 min.", "r²SCAN+rVV10 single point with band energies, 2 runs (46 atoms, 16 k-points): 17 s (bands at 10 k-points) and 42 s (bands at 50 k-points) on 16 vCPUs (AMD EPYC).", "r²SCAN+rVV10+SOC single point with band energies (46 atoms, 12 k-points, bands at 12 k-points): 67 s on 16 vCPUs (AMD EPYC).", "Together these used 82 vCPU-minutes."]}}